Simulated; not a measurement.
{"subject": "A step of wet etching: the Si–Ge bond of Si(GeH₃)(OH)₂–GeH₃, attacked in water by water, helped by HF, with 3 further water molecules", "context": "The cluster is a free molecule that stands for one site of SiGe, with no lattice to hold it. The etchant is met in dilute HF. Clusters and etchants are crossed systematically, so this needn't be a workable etch, and one step's rate isn't a film's etch rate.", "cluster_smiles": "O[Si:1](O)([GeH3])[GeH3:2]", "etchant_smiles": "[OH2:3].F", "numbered_atoms": "1 is the centre, 2 leaves it, and 3 or an atom like it attacks. Protons on N, O, S and halogens are free to move, so the names are of the starting forms.", "total_charge": 0, "method": {"search": "A learned potential (OrbMol-v2), with a correction for the solvent that we fitted to DFT, searched at random for the complexes, intermediates and saddles, with protons passing directly or by way of the other molecules. It kept only paths on which the named etchant breaks the named bond, though a water may bind the centre too, and which leave the cluster's other bonds whole. So an attack by another of the molecules, on another bond or on a capping group may be faster. Most of that search ran on a quicker network that we taught to copy the potential, which then refined the lowest. All structures are closed shells, so no path by way of radicals, or of the solid's own electrons and holes, was searched.", "structures_and_vibrations": "B3LYP-D4 in PySCF, in a C-PCM continuum of water with SMD's radii (but at least 2 Å for metals), then converged the lowest candidates, followed each saddle downhill to both its ends by relaxations in short steps, and gave the vibrations, by differences of its forces. Its basis is def2-SVP on H to F, and def2-TZVP on heavier atoms without the main groups' f functions, with diffuse functions on N, chalcogens and halogens. Every structure, vibration and energy here is from DFT or beyond. ", "energies": "Final energies are single points by PySCF, in the def2-TZVPD basis with density fitting, in SMD's continuum of water at 25 °C, with SMD18's radii for Br and I and at least 2 Å for each metal. Elements past Kr have def2's scalar-relativistic core potentials, and there is no other relativity, no spin–orbit coupling and no counterpoise correction. The second continuum is C-PCM, with 1.2 times the van der Waals radii (1.32 Å for H, and at least 2.4 Å for metals) and no surface tensions. The values in a vacuum are on the same structures. There most ions with two or more negative charges don't bind their last electrons, which only the basis holds in. CCSD(T) is a composite estimate of its basis limit in a vacuum, with ωB97M-V's solvation energy added: Hartree–Fock in quadruple zeta, MP2's correlation extrapolated from triple and quadruple zeta (both by PySCF), and Psi4's DLPNO-CCSD(T) less its local MP2 in triple zeta, with its normal cut-offs, but for a tight one on pairs and looser ones on triples. The bases are jun-cc-pV(n+d)Z for H, B to F and Al to Cl, cc-pwCVnZ for the d block, and aug-cc-pwCVnZ less its highest diffuse shell for the heavier p block, with core potentials from Cu on. The d block's outer cores and the heavier p block's d shells are correlated, and other cores are frozen. On 14 small reactions of ours, the local approximation was 0.014 eV (0.6% of their mean size) from canonical CCSD(T) on average, and at most 0.04 eV (3%), and bound every complex a little too weakly.", "charges_and_bond_orders": "Charges, Wiberg's bond orders (both in intrinsic atomic orbitals) and frontier levels are ωB97M-V's in SMD. Atoms are numbered by their lines in that point's own structure, and angles are in degrees.", "free_energies": "A free energy adds to each method's energy the zero-point and thermal terms of a rigid rotor and harmonic oscillator, with Grimme's free-rotor entropy for soft modes, at 1 mol/L. Each state is the lowest arrangement that was found for it, with no symmetry number or entropy of conformers, so values are for one bond. Changes of conformer and of hydrogen bonds, the moves of protons away from an intermediate's centre or within the reactants' and products' complexes, and a metal's uptake of water are all taken to be fast.", "barriers_and_rates": "The barrier is the largest rise in free energy along the path, from the separate reactants, their complex, or any intermediate that is reached before that rise's top. B3LYP-D4, with estimated thermal terms, judges which minima off the path are so reached. But where such a minimum seemed deep enough to raise the barrier, and its way in lay within about 30 kJ/mol of that top, ωB97M-V at 25 °C settles it for all methods. Every method's barrier is along the path that is lowest by ωB97M-V, which needn't be its own lowest. Rates are Eyring's, with no tunnelling or recrossing. The continuum is that of pure water at 25 °C at every temperature, which is a rough stand-in for a hot or concentrated bath, and its own entropy is counted in the energy. Bringing molecules together costs a gas's entropy here, so a barrier from the separate reactants probably grows too fast with temperature, by roughly 15 kJ/mol in 100 K, and these rates give no reliable activation energy."}, "known_errors": "These calculations missed their check against measurements, in every method. On 31 measured rates of molecules in water, ωB97M-V's barriers are 13 kJ/mol (17%) off on average, which is over a hundredfold in rate. It orders 49 of 53 clearly different pairs of molecules' rates rightly, but its differences are about as far off as the measured ones are large. Against 19 etch rates of Si, Ge and their compounds, each taken as one site's barrier, it's 27 kJ/mol (30%) off, and orders only 16 of 21 clear pairs rightly, so it doesn't predict selectivities. Its 22 activation energies are 30 kJ/mol (51%) too low on average. No molecule tested an oxidation, fluoride's attack on Si, or any bond of Si or Ge but Si–O, and nothing tested HfO₂, ZrO₂, a low-k film or any III–V compound but AlN. For bonds of Ge, ωB97M-V rightly makes SiGe slower than Si in TMAH, but with a barrier 40 kJ/mol (46%) too high. That of Ge in H₂O₂ is 57 (83%) too high, which wrongly makes it slower than Si there, though it really etches far faster. Water's own path also runs in such a bath, so a barrier above water's doesn't mean that this etchant slows the step. In our own tests, three new searches in place of the one, with an earlier and less thorough way of following them up, moved 102 barriers by 4 kJ/mol (6%) on average, 13 of them by over 10, and by at most 26. Converging and vibrating the structures again in a triple-zeta basis on every atom moved 21 smaller cases' barriers by 1.2 kJ/mol (1.4%) on average, and by at most 4. The forces leave out the grid's response. Adding it, on a finer grid, moved 34 structures' free energies by 0.3 kJ/mol on average (0.4% of a typical barrier), and by at most 3.", "separate_reactants": {"about": "The zero of every level is the cluster alone at 1 mol/L, and the etchant together with its waters at 1 mol/L, each in the continuum.", "cluster": {"centre": "Si2", "centre's_charge": 1.14, "centre's_neighbours": [{"atoms": "Si2–Ge5", "group": "GeH₃, which leaves", "length_ang": 2.399, "bond_order": 0.91, "charge": 0.15}, {"atoms": "Si2–O1", "group": "OH", "length_ang": 1.664, "bond_order": 0.75, "charge": -0.91, "hydrogen_bonds_accepted": 0, "angle_from_the_leaving_atom": 110}, {"atoms": "Si2–O3", "group": "OH", "length_ang": 1.664, "bond_order": 0.75, "charge": -0.91, "hydrogen_bonds_accepted": 0, "angle_from_the_leaving_atom": 110}, {"atoms": "Si2–Ge4", "group": "GeH₃", "length_ang": 2.386, "bond_order": 0.94, "charge": 0.19, "angle_from_the_leaving_atom": 115}], "highest_filled_eV": -9.09, "lowest_empty_eV": 0.843}, "etchant_with_its_waters": {"molecules": "HF + 4 H₂O", "highest_filled_eV": -11.544, "imaginary_modes_counted_as_real_per_cm": ["13i"]}}, "mechanism": "direct: no adduct of the new group was found to lie on the path", "lowest_path_found": [{"point": "the reactants' complex", "molecules": "Ge₂SiH₈O₂ + HF + 4 H₂O", "free_energy_at_25_C_kJ_per_mol": {"ωB97M-V": 22.4, "PBE0-D3(BJ)": 18.0, "r²SCAN-D4": 14.0, "LC-ωPBE-D3(BJ)": 24.2, "ωB97M-V in C-PCM": 22.4}, "energy_without_thermal_terms_by_ωB97M-V_kJ_per_mol": -42.8, "centre": "Si2", "centre's_charge": 1.12, "centre's_neighbours": [{"atoms": "Si2–Ge5", "group": "GeH₃, which leaves", "length_ang": 2.394, "bond_order": 0.92, "charge": 0.17}, {"atoms": "Si2–O1", "group": "OH", "length_ang": 1.664, "bond_order": 0.74, "charge": -0.89, "hydrogen_bonds_accepted": 1, "angle_from_the_leaving_atom": 111}, {"atoms": "Si2–O3", "group": "OH", "length_ang": 1.663, "bond_order": 0.76, "charge": -0.89, "hydrogen_bonds_accepted": 1, "angle_from_the_leaving_atom": 104}, {"atoms": "Si2–Ge4", "group": "GeH₃", "length_ang": 2.396, "bond_order": 0.93, "charge": 0.17, "angle_from_the_leaving_atom": 115}]}, {"point": "saddle 1", "what": "Between the two ends of its descents, Si2–O8 forms, Si2–Ge5 breaks and H20 moves from O8 to O6.", "unstable_mode_per_cm": "94i", "that_mode_mostly_changes": ["Si2–Ge5"], "free_energy_at_25_C_kJ_per_mol": {"ωB97M-V": 85.8, "PBE0-D3(BJ)": 81.5, "r²SCAN-D4": 73.0, "LC-ωPBE-D3(BJ)": 100.0, "ωB97M-V in C-PCM": 90.3}, "energy_without_thermal_terms_by_ωB97M-V_kJ_per_mol": 23.9, "centre": "Si2", "centre's_charge": 1.43, "centre's_neighbours": [{"atoms": "Si2–Ge5", "group": "GeH₃, which leaves", "length_ang": 3.016, "bond_order": 0.35, "charge": -0.28}, {"atoms": "Si2–O1", "group": "OH", "length_ang": 1.674, "bond_order": 0.71, "charge": -0.86, "hydrogen_bonds_accepted": 1, "angle_from_the_leaving_atom": 84}, {"atoms": "Si2–O3", "group": "OH", "length_ang": 1.679, "bond_order": 0.69, "charge": -0.86, "hydrogen_bonds_accepted": 1, "angle_from_the_leaving_atom": 84}, {"atoms": "Si2–Ge4", "group": "GeH₃", "length_ang": 2.38, "bond_order": 0.9, "charge": 0.16, "angle_from_the_leaving_atom": 82}, {"atoms": "Si2–O8", "group": "OH", "length_ang": 1.723, "bond_order": 0.6, "charge": -0.85, "hydrogen_bonds_accepted": 1, "angle_from_the_leaving_atom": 176}], "other_changing_bonds": [{"atoms": "O6–H20", "length_ang": 1.038, "bond_order": 0.63}, {"atoms": "O8–H20", "length_ang": 1.502, "bond_order": 0.2}], "other_imaginary_modes_counted_as_real_per_cm": ["10i"]}, {"point": "intermediate 1", "what": "an intermediate with the bond broken and a new group on the centre", "molecules": "GeSiH₆O₃ + GeH₃⁻ + HF + H₃O⁺ + 2 H₂O", "free_energy_at_25_C_kJ_per_mol": {"ωB97M-V": 71.1, "PBE0-D3(BJ)": 69.8, "r²SCAN-D4": 59.2, "LC-ωPBE-D3(BJ)": 90.9, "ωB97M-V in C-PCM": 81.5}, "energy_without_thermal_terms_by_ωB97M-V_kJ_per_mol": 8.8, "centre": "Si2", "centre's_charge": 1.56, "centre's_neighbours": [{"atoms": "Si2–Ge5", "group": "GeH₃, which leaves", "length_ang": 4.353, "bond_order": 0, "charge": -0.35}, {"atoms": "Si2–O1", "group": "OH", "length_ang": 1.668, "bond_order": 0.7, "charge": -0.86, "hydrogen_bonds_accepted": 1, "angle_from_the_leaving_atom": 52}, {"atoms": "Si2–O3", "group": "OH", "length_ang": 1.634, "bond_order": 0.78, "charge": -0.92, "hydrogen_bonds_accepted": 0, "angle_from_the_leaving_atom": 84}, {"atoms": "Si2–Ge4", "group": "GeH₃", "length_ang": 2.382, "bond_order": 0.9, "charge": 0.15, "angle_from_the_leaving_atom": 82}, {"atoms": "Si2–O8", "group": "OH", "length_ang": 1.656, "bond_order": 0.73, "charge": -0.88, "hydrogen_bonds_accepted": 1, "angle_from_the_leaving_atom": 157}]}, {"point": "saddle 2", "what": "Between the two ends of its descents, H11 moves from O1 to Ge5 and H24 moves from O9 to O1.", "unstable_mode_per_cm": "1053i", "that_mode_mostly_changes": ["O1–H11", "Ge5–H11"], "free_energy_at_25_C_kJ_per_mol": {"ωB97M-V": 70.5, "PBE0-D3(BJ)": 64.5, "r²SCAN-D4": 47.5, "LC-ωPBE-D3(BJ)": 82.0, "ωB97M-V in C-PCM": 73.5}, "energy_without_thermal_terms_by_ωB97M-V_kJ_per_mol": 25.4, "note": "By ωB97M-V, with the thermal terms, it lies under a neighbouring minimum, and so is no barrier from that side.", "centre": "Si2", "centre's_charge": 1.56, "centre's_neighbours": [{"atoms": "Si2–Ge5", "group": "GeH₃, which leaves", "length_ang": 4.128, "bond_order": 0, "charge": -0.18}, {"atoms": "Si2–O1", "group": "OH", "length_ang": 1.624, "bond_order": 0.81, "charge": -0.92, "hydrogen_bonds_accepted": 1, "angle_from_the_leaving_atom": 41}, {"atoms": "Si2–O3", "group": "OH", "length_ang": 1.667, "bond_order": 0.69, "charge": -0.88, "hydrogen_bonds_accepted": 1, "angle_from_the_leaving_atom": 80}, {"atoms": "Si2–Ge4", "group": "GeH₃", "length_ang": 2.384, "bond_order": 0.9, "charge": 0.14, "angle_from_the_leaving_atom": 95}, {"atoms": "Si2–O8", "group": "OH", "length_ang": 1.663, "bond_order": 0.72, "charge": -0.88, "hydrogen_bonds_accepted": 1, "angle_from_the_leaving_atom": 145}], "other_changing_bonds": [{"atoms": "O1–H11", "length_ang": 1.198, "bond_order": 0.42}, {"atoms": "O1–H24", "length_ang": 1.46, "bond_order": 0.22}, {"atoms": "Ge5–H11", "length_ang": 1.899, "bond_order": 0.49}, {"atoms": "O9–H24", "length_ang": 1.052, "bond_order": 0.6}]}, {"point": "the products' complex", "molecules": "GeSiH₆O₃ + GeH₄ + HF + 3 H₂O", "free_energy_at_25_C_kJ_per_mol": {"ωB97M-V": -71.3, "PBE0-D3(BJ)": -57.6, "r²SCAN-D4": -71.0, "LC-ωPBE-D3(BJ)": -64.7, "ωB97M-V in C-PCM": -68.0}, "energy_without_thermal_terms_by_ωB97M-V_kJ_per_mol": -123.3, "centre": "Si2", "centre's_charge": 1.56, "centre's_neighbours": [{"atoms": "Si2–Ge5", "group": "GeH₄, which leaves", "length_ang": 4.343, "bond_order": 0, "charge": 0.39}, {"atoms": "Si2–O1", "group": "OH", "length_ang": 1.633, "bond_order": 0.79, "charge": -0.93, "hydrogen_bonds_accepted": 0}, {"atoms": "Si2–O3", "group": "OH", "length_ang": 1.639, "bond_order": 0.79, "charge": -0.93, "hydrogen_bonds_accepted": 0}, {"atoms": "Si2–Ge4", "group": "GeH₃", "length_ang": 2.378, "bond_order": 0.91, "charge": 0.15}, {"atoms": "Si2–O10", "group": "OH", "length_ang": 1.668, "bond_order": 0.69, "charge": -0.88, "hydrogen_bonds_accepted": 1}]}], "barrier": {"at_25_C_kJ_per_mol": {"ωB97M-V": 85.8, "PBE0-D3(BJ)": 81.5, "r²SCAN-D4": 73.0, "LC-ωPBE-D3(BJ)": 100.0, "ωB97M-V in C-PCM": 90.3}, "range_over_the_methods_kJ_per_mol": 27.0, "that_range_as_percent_of_ωB97M-V's_barrier": 31, "by_ωB97M-V_it_runs": "from the separate reactants to saddle 1", "its_parts_by_ωB97M-V_kJ_per_mol": {"energy_in_a_vacuum": 32.4, "the_continuum": -8.5, "zero_point_energy": 4.6, "thermal_enthalpy": -3.9, "minus_T_times_entropy": 61.2}, "the_same_rise_by_the_structures'_B3LYP-D4_kJ_per_mol": 92.0}, "rates": [{"celsius": 25, "barrier_by_ωB97M-V_kJ_per_mol": 85.8, "log10_of_the_rate_per_second_with_1_mol_per_L_of_etchant": {"ωB97M-V": -2.2, "PBE0-D3(BJ)": -1.5, "r²SCAN-D4": 0.0, "LC-ωPBE-D3(BJ)": -4.7, "ωB97M-V in C-PCM": -3.0}, "log10_of_the_dilute_rate_constant_from_the_separate_reactants_by_ωB97M-V_L_per_mol_s": -2.2}, {"celsius": 80, "barrier_by_ωB97M-V_kJ_per_mol": 97.5, "log10_of_the_rate_per_second_with_1_mol_per_L_of_etchant": {"ωB97M-V": -1.6, "PBE0-D3(BJ)": -0.9, "r²SCAN-D4": 0.3, "LC-ωPBE-D3(BJ)": -3.7, "ωB97M-V in C-PCM": -2.2}}], "another_path": {"mechanism": "associative: the centre takes a new group, and the bond breaks afterwards", "points": ["the reactants' complex", {"point": "saddle 3", "what": "Between the two ends of its descents, Si2–O8 forms.", "unstable_mode_per_cm": "84i", "that_mode_mostly_changes": ["Si2–O8"], "free_energy_at_25_C_kJ_per_mol": {"ωB97M-V": 63.9, "PBE0-D3(BJ)": 66.6, "r²SCAN-D4": 60.0, "LC-ωPBE-D3(BJ)": 70.6, "ωB97M-V in C-PCM": 68.8}, "energy_without_thermal_terms_by_ωB97M-V_kJ_per_mol": -2.2, "centre": "Si2", "centre's_charge": 1.19, "centre's_neighbours": [{"atoms": "Si2–Ge5", "group": "GeH₃, which leaves", "length_ang": 2.461, "bond_order": 0.83, "charge": 0.05}, {"atoms": "Si2–O1", "group": "OH", "length_ang": 1.675, "bond_order": 0.73, "charge": -0.9, "hydrogen_bonds_accepted": 0, "angle_from_the_leaving_atom": 100}, {"atoms": "Si2–O3", "group": "OH", "length_ang": 1.69, "bond_order": 0.69, "charge": -0.86, "hydrogen_bonds_accepted": 1, "angle_from_the_leaving_atom": 99}, {"atoms": "Si2–Ge4", "group": "GeH₃", "length_ang": 2.403, "bond_order": 0.9, "charge": 0.16, "angle_from_the_leaving_atom": 99}, {"atoms": "Si2–O8", "group": "OH₂", "length_ang": 2.187, "bond_order": 0.23, "charge": -0.74, "hydrogen_bonds_accepted": 0, "angle_from_the_leaving_atom": 178}], "other_imaginary_modes_counted_as_real_per_cm": ["10i"]}, {"point": "intermediate 2", "what": "an adduct", "molecules": "Ge₂SiH₁₀O₃ + HF + 3 H₂O", "free_energy_at_25_C_kJ_per_mol": {"ωB97M-V": 63.8, "PBE0-D3(BJ)": 64.7, "r²SCAN-D4": 57.8, "LC-ωPBE-D3(BJ)": 70.1, "ωB97M-V in C-PCM": 69.8}, "energy_without_thermal_terms_by_ωB97M-V_kJ_per_mol": -4.4, "centre": "Si2", "centre's_charge": 1.22, "centre's_neighbours": [{"atoms": "Si2–Ge5", "group": "GeH₃, which leaves", "length_ang": 2.487, "bond_order": 0.79, "charge": 0.02}, {"atoms": "Si2–O1", "group": "OH", "length_ang": 1.679, "bond_order": 0.72, "charge": -0.9, "hydrogen_bonds_accepted": 0, "angle_from_the_leaving_atom": 97}, {"atoms": "Si2–O3", "group": "OH", "length_ang": 1.695, "bond_order": 0.68, "charge": -0.86, "hydrogen_bonds_accepted": 1, "angle_from_the_leaving_atom": 96}, {"atoms": "Si2–Ge4", "group": "GeH₃", "length_ang": 2.413, "bond_order": 0.88, "charge": 0.14, "angle_from_the_leaving_atom": 96}, {"atoms": "Si2–O8", "group": "OH₂", "length_ang": 2.028, "bond_order": 0.31, "charge": -0.72, "hydrogen_bonds_accepted": 0, "angle_from_the_leaving_atom": 179}]}, {"point": "saddle 4", "what": "Between the two ends of its descents, Si2–Ge5 breaks and H21 moves from O8 to F7.", "unstable_mode_per_cm": "92i", "that_mode_mostly_changes": ["Si2–Ge5"], "free_energy_at_25_C_kJ_per_mol": {"ωB97M-V": 88.7, "PBE0-D3(BJ)": 88.7, "r²SCAN-D4": 80.4, "LC-ωPBE-D3(BJ)": 105.6, "ωB97M-V in C-PCM": 97.3}, "energy_without_thermal_terms_by_ωB97M-V_kJ_per_mol": 21.6, "centre": "Si2", "centre's_charge": 1.45, "centre's_neighbours": [{"atoms": "Si2–Ge5", "group": "GeH₃, which leaves", "length_ang": 3.078, "bond_order": 0.32, "charge": -0.3}, {"atoms": "Si2–O1", "group": "OH", "length_ang": 1.687, "bond_order": 0.67, "charge": -0.85, "hydrogen_bonds_accepted": 1, "angle_from_the_leaving_atom": 82}, {"atoms": "Si2–O3", "group": "OH", "length_ang": 1.657, "bond_order": 0.75, "charge": -0.9, "hydrogen_bonds_accepted": 0, "angle_from_the_leaving_atom": 84}, {"atoms": "Si2–Ge4", "group": "GeH₃", "length_ang": 2.378, "bond_order": 0.9, "charge": 0.15, "angle_from_the_leaving_atom": 82}, {"atoms": "Si2–O8", "group": "OH", "length_ang": 1.718, "bond_order": 0.6, "charge": -0.83, "hydrogen_bonds_accepted": 1, "angle_from_the_leaving_atom": 176}], "other_changing_bonds": [{"atoms": "F7–H21", "length_ang": 1.028, "bond_order": 0.53}, {"atoms": "O8–H21", "length_ang": 1.379, "bond_order": 0.28}]}, "intermediate 1", "saddle 2", "the products' complex"], "barrier_at_25_C_kJ_per_mol": {"ωB97M-V": 88.7, "PBE0-D3(BJ)": 88.7, "r²SCAN-D4": 80.4, "LC-ωPBE-D3(BJ)": 105.6, "ωB97M-V in C-PCM": 97.3}}, "net_reaction": {"about": "That bond's reaction with the neutral reagent, between separate molecules in the continuum with no explicit water, each at 1 mol/L but for water, which is pure. Against eight measured equilibria, ωB97M-V's net reactions are 28 kJ/mol (109%) too favourable for the four in which HF replaces a borate's OH, and 6 (47%) off on average for the rest.", "smiles": "O + O[Si](O)([GeH3])[GeH3] >> O[Si](O)(O)[GeH3] + [GeH4]", "free_energy_at_25_C_kJ_per_mol": {"ωB97M-V": -110.1, "PBE0-D3(BJ)": -94.5, "r²SCAN-D4": -108.8, "LC-ωPBE-D3(BJ)": -100.9, "CCSD(T)": -106.2, "ωB97M-V in C-PCM": -114.1}, "energy_without_thermal_terms_by_ωB97M-V_kJ_per_mol": -93.9}, "other_saddles_or_held_points": {"about": "These are the structures' own B3LYP-D4 energies, with no thermal terms, above the reactants' complex. None is on the paths above.", "list": [{"between": ["the reactants' complex", "an adduct"], "is_a_saddle": true, "energy_kJ_per_mol": 76.9, "changing_bonds_ang": ["Si–O 1.92", "F–H 1.16", "O–H 1.19"]}]}, "starts_in_the_search": 8782, "series": ["Si–GeH₃, with OH or GeH₃ on the centre, in which what changes is the number of GeH₃ groups on the centre", "Si(GeH₃)–GeH₃, with H or OH on the centre, in which what changes is the number of OH groups on the centre", "Si(GeH₃)–GeH₃, with OH or F on the centre, in which what changes is the number of F groups on the centre", "M(OH)₂ with two M′H₃ groups, one of which leaves, in which what changes is the elements M and M′", "Si(GeH₃)(OH)₂–GeH₃ with each etchant"], "structures_ang": {"the separate cluster": ["O -1.335 -1.035 1.150", "Si -0.541 0.064 0.185", "O -1.574 1.255 -0.349", "Ge 1.015 1.164 1.622", "Ge 0.428 -1.064 -1.697", "H -1.884 -1.717 0.731", "H -2.167 1.060 -1.092", "H 0.290 1.842 2.804", "H 2.030 0.153 2.190", "H 1.793 2.245 0.845", "H 1.190 -0.071 -2.600", "H 1.421 -2.152 -1.238", "H -0.665 -1.744 -2.552"], "the reactants' complex": ["O -0.148 0.944 -0.770", "Si -0.033 0.979 0.889", "O -0.028 -0.570 1.495", "Ge 2.024 2.116 1.351", "Ge -1.973 1.993 1.859", "O -2.293 -2.033 0.756", "F 1.711 -2.282 0.446", "O 2.082 0.432 -2.313", "O -1.460 -1.249 -1.700", "O 1.143 -2.047 -1.842", "H -0.727 0.244 -1.172", "H -1.517 -1.580 1.158", "H 2.169 2.379 2.864", "H 3.233 1.272 0.892", "H 2.081 3.475 0.623", "H -3.255 1.246 1.430", "H -1.902 1.978 3.401", "H -2.102 3.462 1.404", "H -2.170 -2.973 0.957", "H 1.460 -2.192 -0.601", "H 0.673 -1.196 1.180", "H 1.983 0.784 -3.211", "H 1.314 0.786 -1.807", "H -2.117 -1.298 -2.411", "H -1.885 -1.626 -0.886", "H 0.169 -1.855 -1.865", "H 1.565 -1.189 -2.126"], "saddle 1": ["O -0.615 -1.358 0.819", "Si -0.568 -0.410 -0.560", "O -0.366 1.239 -0.316", "Ge -1.549 -1.153 -2.597", "Ge -3.440 0.181 0.145", "O 2.907 -0.657 0.922", "F 3.396 1.870 1.127", "O 1.095 -0.754 -0.852", "O 1.340 -1.481 2.735", "O 1.849 2.699 -0.469", "H -1.490 -1.373 1.237", "H -1.173 1.738 -0.117", "H -2.496 -2.337 -2.310", "H -0.521 -1.622 -3.664", "H -2.389 -0.020 -3.223", "H -3.798 1.715 0.357", "H -4.064 -0.367 1.500", "H -4.646 -0.189 -0.811", "H 1.600 3.621 -0.296", "H 2.207 -0.683 0.156", "H 2.375 -0.992 1.745", "H 3.141 0.307 1.063", "H 1.434 -0.501 -1.724", "H 0.568 -1.513 2.116", "H 1.497 -2.399 3.007", "H 2.699 2.273 0.426", "H 1.005 2.164 -0.418"], "intermediate 1": ["O 0.564 0.747 -0.526", "Si 1.384 -0.451 0.295", "O 0.354 -1.627 0.769", "Ge 2.647 0.487 2.084", "Ge -1.688 2.231 1.816", "O 0.731 -1.952 -3.080", "F -2.969 -0.959 -1.304", "O 2.308 -1.215 -0.848", "O -2.280 -0.872 0.993", "O -0.870 -0.065 -2.544", "H 0.132 1.462 -0.001", "H -0.595 -1.406 0.923", "H 3.693 1.483 1.548", "H 1.699 1.232 3.042", "H 3.374 -0.623 2.866", "H -1.056 2.809 3.159", "H -0.458 2.719 0.894", "H -2.582 3.510 1.494", "H -0.274 -0.862 -2.856", "H 1.398 -1.797 -2.372", "H -2.708 -0.924 -0.299", "H 1.209 -1.844 -3.918", "H 3.122 -0.781 -1.151", "H -2.193 0.096 1.318", "H -2.885 -1.317 1.611", "H -0.349 0.354 -1.779", "H -1.707 -0.435 -2.136"], "saddle 2": ["O -0.588 -0.790 0.210", "Si 0.033 -0.613 -1.280", "O 0.514 0.980 -1.382", "Ge -1.498 -1.113 -3.037", "Ge -2.807 1.160 1.136", "O 2.838 -2.077 0.975", "F 1.395 1.510 2.666", "O 1.364 -1.610 -1.323", "O 0.889 -0.994 2.230", "O 0.692 2.674 0.711", "H -1.473 -0.058 0.550", "H 0.832 1.339 -2.226", "H -0.870 -0.836 -4.418", "H -2.759 -0.238 -2.893", "H -1.923 -2.594 -2.987", "H -4.288 0.674 1.396", "H -3.118 2.401 0.208", "H -2.560 1.929 2.495", "H 0.640 2.064 -0.073", "H 2.407 -2.003 0.091", "H 2.940 -3.028 1.137", "H 1.728 -1.446 1.844", "H 1.822 -1.749 -2.167", "H 0.237 -0.927 1.408", "H 1.128 -0.050 2.460", "H 1.097 2.028 1.796", "H 1.329 3.366 0.472"], "the products' complex": ["O 1.633 -0.201 0.273", "Si 0.863 0.479 -0.997", "O 0.789 2.115 -0.917", "Ge 2.025 -0.102 -2.989", "Ge -0.212 -3.668 -0.284", "O -2.078 -0.670 1.340", "F 1.313 0.727 2.740", "O -0.961 1.352 2.665", "O -0.985 3.332 0.783", "O -0.682 -0.150 -0.973", "H 0.900 -3.150 -1.209", "H 0.146 2.561 -0.311", "H 1.205 0.302 -4.232", "H 3.386 0.620 -3.064", "H 2.282 -1.620 -3.060", "H -0.087 -3.004 1.098", "H -1.587 -3.339 -0.889", "H -0.078 -5.195 -0.127", "H -1.780 -1.528 1.680", "H 1.521 0.145 1.192", "H -0.680 4.196 1.104", "H -1.428 0.586 2.219", "H -1.025 2.106 2.025", "H -1.851 3.503 0.379", "H 0.265 1.026 2.728", "H -1.302 0.137 -1.662", "H -1.592 -0.559 0.489"], "saddle 3": ["O -1.060 -1.929 1.221", "Si -1.280 -0.557 0.286", "O -0.565 0.857 0.872", "Ge -1.511 -0.776 -2.096", "Ge -3.622 -0.052 0.846", "O 2.358 -0.963 2.034", "F 3.288 1.590 1.737", "O 0.799 -1.058 -0.175", "O 2.063 0.561 -2.064", "O 1.654 2.170 0.106", "H -1.807 -2.152 1.796", "H -1.171 1.469 1.317", "H -0.810 0.387 -2.838", "H -3.002 -0.738 -2.507", "H -0.914 -2.093 -2.641", "H -3.919 0.247 2.345", "H -4.581 -1.214 0.468", "H -4.164 1.182 0.073", "H 0.819 1.711 0.391", "H 1.383 -1.051 0.630", "H 2.786 -0.079 1.998", "H 3.090 -1.599 2.029", "H 1.260 -0.503 -0.845", "H 1.499 0.687 -2.844", "H 2.939 0.325 -2.408", "H 2.576 1.863 1.007", "H 1.892 1.715 -0.738"], "intermediate 2": ["O -1.007 -1.874 1.234", "Si -1.157 -0.532 0.236", "O -0.492 0.922 0.799", "Ge -1.510 -0.792 -2.137", "Ge -3.520 0.010 0.792", "O 2.413 -1.154 1.894", "F 3.404 1.384 1.766", "O 0.765 -1.019 -0.189", "O 2.045 0.533 -2.055", "O 1.812 2.135 0.160", "H -1.779 -2.055 1.789", "H -1.126 1.543 1.188", "H -3.014 -0.747 -2.491", "H -0.949 -2.123 -2.693", "H -0.831 0.345 -2.941", "H -3.838 0.380 2.274", "H -4.500 -1.155 0.467", "H -4.072 1.212 -0.030", "H 0.945 1.719 0.422", "H 1.375 -1.077 0.606", "H 1.915 -1.258 2.719", "H 2.820 -0.261 1.951", "H 1.234 -0.473 -0.868", "H 1.458 0.698 -2.811", "H 2.877 0.208 -2.433", "H 2.710 1.730 1.051", "H 2.020 1.699 -0.699"], "saddle 4": ["O -0.788 0.496 -0.746", "Si -0.720 0.078 0.887", "O -1.067 1.284 1.969", "Ge -1.020 -2.218 1.429", "Ge -3.775 -0.054 0.541", "O 2.413 -1.464 -0.597", "F 2.108 2.375 0.861", "O 0.981 0.258 1.052", "O 2.543 2.427 -1.822", "O 1.302 0.257 -2.245", "H -1.667 0.453 -1.155", "H -2.016 1.444 2.083", "H -1.898 -2.346 2.691", "H 0.311 -2.970 1.703", "H -1.740 -2.943 0.274", "H -4.641 -1.320 0.942", "H -4.290 0.070 -0.961", "H -4.736 1.051 1.163", "H 1.840 1.139 -2.118", "H 2.113 -2.387 -0.634", "H 1.619 1.476 0.958", "H 3.381 -1.505 -0.527", "H 1.533 -0.408 0.581", "H 3.491 2.377 -2.026", "H 2.485 2.510 -0.843", "H 1.802 -0.456 -1.735", "H 0.433 0.376 -1.725"]}, "run_times": ["search by a learned potential (OrbMol-v2) plus a model of solvation (27 atoms): 749 s on 32 vCPUs (AMD EPYC).", "convergence of saddles, with the descents to their ends, by B3LYP-D4 in C-PCM water, in PySCF, 6 runs (27 atoms): 588 to 1,615 s each on 8 vCPUs (AMD EPYC, Intel Xeon).", "relaxation of the lowest candidates by B3LYP-D4 in C-PCM water, in PySCF, 4 runs (27 atoms): 408 to 548 s each on 8 vCPUs (AMD EPYC, Intel Xeon).", "vibrations by B3LYP-D4 in C-PCM water, in PySCF, 8 runs (27 atoms): 464 to 665 s each on 32 vCPUs (AMD EPYC, Intel Xeon).", "search by a learned potential (OrbMol-v2) plus a model of solvation, 3 runs (11 to 14 atoms): 26 to 386 s each on 16 vCPUs (AMD EPYC, Intel Xeon).", "relaxation of the lowest candidates by B3LYP-D4 in C-PCM water, in PySCF, 5 runs (3 to 14 atoms): 17 to 197 s each on 4 vCPUs (AMD EPYC).", "vibrations by B3LYP-D4 in C-PCM water, in PySCF (13 atoms): 135 s on 16 vCPUs (AMD EPYC).", "vibrations by B3LYP-D4 in C-PCM water, in PySCF, 4 runs (3 to 14 atoms): 7 to 237 s each on 4 vCPUs (AMD EPYC, Intel Xeon).", "search by a learned potential (OrbMol-v2) plus a model of solvation, 2 runs (3 to 5 atoms): 10 to 15 s each on 4 vCPUs (AMD EPYC).", "def2-TZVPD single points in PySCF, in four functionals in SMD water, and in ωB97M-V also in C-PCM and a vacuum, 13 runs (3 to 27 atoms): 18 to 1,199 s each on 4 vCPUs (AMD EPYC, Intel Xeon)."]}